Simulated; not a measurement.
{"formula": "BaSrGe", "space_group": "Pnma", "property": "band gap", "method": {"name": "HSE06, without phonons or spin–orbit coupling, but for the values that name the coupling", "program": "dft"}, "notes": ["The change that spin–orbit coupling makes to the gap is from HSE06 made self-consistent with it."], "caution": "The crystal's structure or ground state is in some doubt; see the notes after the results.", "structure": {"cell": {"a": 8.626, "b": 5.272, "c": 9.626}, "sites": [["Ba", "4c", 0.0257, 0.25, 0.1753], ["Sr", "4c", 0.1447, 0.25, 0.5796], ["Ge", "4c", 0.2671, 0.25, 0.8978]], "relaxed_in": "r²SCAN", "starting_structure": "a calculated one from the Open Quantum Materials Database"}, "values": {"band_gap_eV": 0.34, "gap_type": "direct", "valence_top_at": "Γ", "conduction_bottom_at": "Γ", "least_direct_gap_eV": 0.34, "band_gap_with_spin_orbit_eV": 0.34, "least_direct_gap_with_spin_orbit_eV": 0.34}, "ground_state": {"method": "r²SCAN", "program": "dft", "energy_above_hull_meV_per_atom": 0, "band_gap_eV": 0.19, "magnetic_order": "none"}, "notes_on_the_results": {"notes": ["The remaining notes are on the crystal's structure and ground state.", "Learned potentials relaxed some other structures of this formula and put them higher, and DFT didn't calculate them, so one may still be lower."], "on_the_method": {"known_error": "In our tests on 27 semiconductors to which it gave under 1 eV, HSE06 missed the measured gap by 0.2 eV on average."}}, "run_times": {"this_property": ["HSE06 single point with band energies, 3 runs (12 atoms, 54 k-points): from 28 s (bands at 5 k-points) to 34 s (bands at 6 k-points) on 32 vCPUs (AMD EPYC), summing to 91 s.", "HSE06 single point with band energies, 3 runs (12 atoms, 8 k-points, bands at 4 k-points): 17 to 21 s each on 16 vCPUs (AMD EPYC), summing to 58 s.", "r²SCAN+SOC single point with band energies (12 atoms, 45 k-points, with a search for the band edges over many further k-points): 23 s on 16 vCPUs (AMD EPYC).", "HSE06+SOC single point (12 atoms, 8 k-points): 55 s on 16 vCPUs (AMD EPYC).", "HSE06+SOC single point with band energies, 2 runs (12 atoms, 8 k-points, bands at 4 k-points): 2.4 to 2.9 min each on 16 vCPUs (AMD EPYC).", "Together these used 2.8 vCPU-hours."]}}